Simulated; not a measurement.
{"formula": "La2IrAgZn4", "space_group": "Amm2", "property": "relaxed structure and formation energy", "method": {"name": "r²SCAN", "program": "dft", "known_error": "On alloys and other crystals with few anions or none in our tests, it missed measured formation enthalpies by 0.05 eV per atom and volumes by 1.5% on average. Its competing phases and elements may have used any of our builds. Put on one zero, their energies agreed within 0.13 meV per atom in nine of ten, but about one magnetic run in fifty ended in another state."}, "notes": ["A learned potential took the relaxation's first steps, and DFT finished it. No distortion of lower symmetry was looked for, except any that an order of spins or orbitals brings, so the crystal may be unstable against one.", "The values with spin–orbit coupling rest on a further run, with no atom moved. All the others leave it out.", "The hull is built from a list of measured and predicted phases of these elements, in the same method. Most of those were relaxed by a learned potential and then loosely by DFT, which in a few left the potential's cell as it was.", "In our tests the cohesive energies of 22 transition metals missed by 0.4 eV per atom on average, and a compound carries its elements' errors in proportion.", "The states at the Fermi level are averaged over about 0.1 eV.", "A label such as La1 counts that element's sites, in the structure's order.", "The formation energy is relative to double hcp La, fcc Ir, fcc Ag and hcp Zn.", "Our list of phases has no other structure of this formula, so none was compared."], "caution": "Some of these results are doubtful; see the notes after them.", "structure": {"cell": {"a": 7.159, "b": 4.466, "c": 10.029}, "sites": [["La", "2a", 0, 0, 0], ["La", "2b", 0.5, 0, 0.1506], ["Ir", "2a", 0, 0, 0.2771], ["Ag", "2b", 0.5, 0, 0.8593], ["Zn", "4c", 0.1844, 0, 0.7096], ["Zn", "4c", 0.3045, 0, 0.4321]], "relaxed_in": "r²SCAN", "before_relaxation": {"source": "a calculated one from the Open Quantum Materials Database", "space_group": "Amm2", "cell": {"a": 7.255, "b": 4.457, "c": 10.076}, "sites": [["La", "2a", 0, 0, 0], ["La", "2b", 0.5, 0, 0.1492], ["Ir", "2a", 0, 0, 0.2802], ["Ag", "2b", 0.5, 0, 0.8571], ["Zn", "4c", 0.1851, 0, 0.7091], ["Zn", "4c", 0.3038, 0, 0.434]]}}, "values": {"formation_energy_eV_per_atom": -0.424, "energy_above_hull_meV_per_atom": 44, "cohesive_energy_eV_per_atom": 3.39, "band_gap_eV": 0.0, "states_at_fermi_level_per_eV_per_atom": 0.49, "unenhanced_sommerfeld_coefficient_mJ_per_K2_per_mol_of_atoms": 1.16, "density_g_per_cm3": 8.69, "volume_Å3_per_atom": 20.04, "magnetic_order": "none", "formation_energy_with_spin_orbit_eV_per_atom": -0.419, "band_gap_with_spin_orbit_eV": 0.0, "states_at_fermi_level_with_spin_orbit_per_eV_per_atom": 0.5, "dimensions_of_bonding": 3, "is_polar": true, "nearest_neighbours_Å": {"Zn–Zn": 2.64, "Ir–Zn": 2.68, "Ag–Zn": 2.71, "La–Ir": 2.78, "La–Ag": 2.92}, "neighbours": {"La1": "3 Ir (1 at 2.78 and 2 at 3.16 Å), 10 Zn (4 at 3.19, 2 at 3.20 and 4 at 3.34 Å), 2 Ag at 3.85 Å and 2 La at 3.89 Å", "La2": "3 Ag (1 at 2.92 and 2 at 3.06 Å), 10 Zn (2 at 3.15, 4 at 3.23 and 4 at 3.43 Å), 2 Ir at 3.80 Å and 2 La at 3.89 Å", "Ir": "6 Zn at 2.68 Å and 3 La (1 at 2.78 and 2 at 3.16 Å)", "Ag": "6 Zn (2 at 2.71 and 4 at 2.73 Å) and 3 La (1 at 2.92 and 2 at 3.06 Å)", "Zn1": "4 Zn (1 at 2.64, 1 at 2.91 and 2 at 3.27 Å), 2 Ir at 2.68 Å, 1 Ag at 2.71 Å and 5 La (1 at 3.20, 2 at 3.23 and 2 at 3.34 Å)", "Zn2": "1 Ir at 2.68 Å, 2 Ag at 2.73 Å, 4 Zn (1 at 2.80, 1 at 2.91 and 2 at 3.27 Å) and 5 La (1 at 3.15, 2 at 3.19 and 2 at 3.43 Å)"}, "lowest_mixture_of_other_formulas": [{"formula": "LaZn4", "space_group": "Cmcm", "share_of_atoms": 0.453, "formation_energy_eV_per_atom": -0.372, "structure_is_from": "the Materials Project"}, {"formula": "LaIrZn", "space_group": "Pnma", "share_of_atoms": 0.338, "formation_energy_eV_per_atom": -0.681, "structure_is_by_analogy": true}, {"formula": "La14Ag51", "space_group": "P-6", "share_of_atoms": 0.159, "formation_energy_eV_per_atom": -0.253, "structure_is_from": "the Materials Project"}, {"formula": "LaIrZn2", "space_group": "Pnma", "share_of_atoms": 0.049, "formation_energy_eV_per_atom": -0.572, "structure_is_from": "Alexandria"}], "energy_above_that_mixture_meV_per_atom": 44}, "notes_on_the_results": {"notes": ["In a separate calculation of its elastic constants at 0 K, a strain lowered the structure's energy, so it came out mechanically unstable. These values are for it undistorted.", "No lower state came from starting with parallel spins."]}, "run_times": {"relaxation_and_ground_state": ["The learned potential PET-MAD, first guess at the structure, which DFT may not use (8 atoms): 9 s on 4 vCPUs (Intel Xeon).", "r²SCAN single point, 5 runs (8 atoms): from 16 s (72 k-points, spin-polarised) to 39 s (576 k-points) on 4 vCPUs, summing to 2.2 min.", "r²SCAN relaxation, 2 runs (8 atoms): 14 s (240 k-points, 7 steps) and 16 s (576 k-points, 4 steps) on 16 vCPUs (AMD EPYC).", "r²SCAN single point with band energies (8 atoms, 288 k-points, bands at 244 k-points): 18 s on 16 vCPUs (AMD EPYC).", "r²SCAN single point with density of states (8 atoms, 108 k-points, 864-point k-mesh for the density of states): 32 s on 4 vCPUs (Intel Xeon).", "r²SCAN+SOC single point with density of states (8 atoms, 108 k-points, 864-point k-mesh for the density of states): 32 s on 16 vCPUs (AMD EPYC).", "Together these used 33 vCPU-minutes."]}}